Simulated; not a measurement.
{"formula": "PbCH5SBr3", "space_group": "Pm", "property": "band gap", "method": {"name": "HSE06, without phonons or spin–orbit coupling, but for the values that name the coupling", "program": "dft", "known_error": "In our tests on 56 compounds of Tl, Pb or Bi, HSE06 without spin–orbit coupling missed the measured gap by 0.5 eV on average, and was usually too wide."}, "notes": ["The change that spin–orbit coupling makes to the gap is from HSE06 made self-consistent with it.", "If this is a halide perovskite, its gap with the coupling is far too narrow: in our tests by 0.5 eV with germanium, and in static cubic cells by 1.1 to 2.1 with tin and 1.5 with lead.", "Coordinates of k are in the reciprocal axes of the conventional cell."], "structure": {"cell": {"a": 6.012, "b": 6.004, "c": 6.063, "beta": 94.56}, "sites": [["Pb", "1a", 0, 0, 0], ["C", "1b", 0.4207, 0.5, 0.5897], ["H", "1b", 0.5227, 0.5, 0.7458], ["H", "2c", 0.3172, 0.3515, 0.5717], ["H", "2c", 0.7375, 0.3321, 0.4278], ["S", "1b", 0.5941, 0.5, 0.359], ["Br", "1a", 0.4841, 0, 0.023], ["Br", "1a", 0.9628, 0, 0.5051], ["Br", "1b", 0.9922, 0.5, 0.003]], "relaxed_in": "r²SCAN", "starting_structure": "a calculated one from the Alexandria database"}, "values": {"band_gap_eV": 2.46, "gap_type": "direct", "valence_top_at": "zone-boundary point k = (0.5, 0.5, −0.5)", "conduction_bottom_at": "zone-boundary point k = (0.5, 0.5, −0.5)", "least_direct_gap_eV": 2.46, "band_gap_with_spin_orbit_eV": 1.23, "gap_type_with_spin_orbit": "indirect, but nearly direct", "least_direct_gap_with_spin_orbit_eV": 1.24}, "ground_state": {"method": "r²SCAN", "program": "dft", "energy_above_hull_meV_per_atom": 4, "band_gap_eV": 2.19, "band_gap_with_spin_orbit_eV": 1.01, "magnetic_order": "none"}, "run_times": {"this_property": ["HSE06 single point with band energies, 2 runs (11 atoms): 10 s (3×3×3 k-mesh, bands at 2 k-points) and 14 s (54 k-points, bands at 3 k-points) on 16 vCPUs (Intel Xeon).", "HSE06+SOC single point with band energies (11 atoms, 3×3×3 k-mesh, bands at 2 k-points): 80 s on 16 vCPUs (Intel Xeon).", "Together these used 28 vCPU-minutes."]}}